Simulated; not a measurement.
{"formula": "Pd9Bi2Sb", "space_group": "P4/mmm", "property": "orbital make-up of the electronic states", "method": {"name": "r²SCAN, with Löwdin's projections of the states", "program": "our DFT code", "known_error": "In our tests on 61 crystals, our DFT code and VASP agreed within 0.05 eV on a centre and 1 point on a share nine times in ten, but another choice of orbitals often changes a share by 10 to 60% of itself, and typically moves a centre by 0.1 eV, or by 0.3 for an early metal's d and 0.7 for a metal's p."}, "notes": ["Our DFT code projects the states on free atoms' orbitals, made orthogonal by Löwdin's method, and our own script averages over energy, so counts and shares are approximate.", "A shell's centre is the mean energy of the middle 80% of its filled states, over all its element's atoms, and its marks are the means around their 10% and 90% points. Its count includes its share of the bonds, so a formally empty shell has one too.", "Energies are from the Fermi level, and states are counted down to −12 eV, or −17 for Bi 6s, Bi 6p, Sb 5s and Sb 5p. A shell may have gaps between its marks, so its centre is a mean and needn't be a level. Weight in a distant band can pull a mark far out, and the centre too.", "Densities of states are of both spins, and are converged to about 5%, except beside narrow peaks and in dips. Those at the Fermi level are averaged over about 0.1 eV, so beside a steep edge they take in its tail.", "The rest of the states lies in shells that aren't named, such as most elements' outer s, or in no orbital, as between the atoms. Most metals' empty p shells aren't projected on, so their neighbours' counts and shares take in part of that weight.", "These states are calculated without spin–orbit coupling, which would split Bi 6p and Sb 5p."], "structure": {"cell": {"a": 4.081, "c": 12.211}, "sites": [["Pd", "1a", 0, 0, 0], ["Pd", "2e", 0, 0.5, 0.5], ["Pd", "2g", 0, 0, 0.3295], ["Pd", "4i", 0, 0.5, 0.1591], ["Bi", "2h", 0.5, 0.5, 0.3309], ["Sb", "1c", 0.5, 0.5, 0]], "relaxed_in": "r²SCAN", "starting_structure": "a calculated one from the Alexandria database"}, "values": {"filled_shells": {"Pd 4d": {"electrons_per_atom": 9.4, "centre_eV": -2.98, "lower_mark_eV": -4.9, "upper_mark_eV": -1.3}, "Bi 6s": {"electrons_per_atom": 1.7, "centre_eV": -11.52, "lower_mark_eV": -12.7, "upper_mark_eV": -3.1}, "Bi 6p": {"electrons_per_atom": 3.0, "centre_eV": -4.65, "lower_mark_eV": -6.3, "upper_mark_eV": -1.1}, "Sb 5s": {"electrons_per_atom": 1.6, "centre_eV": -10.19, "lower_mark_eV": -11.6, "upper_mark_eV": -2.1}, "Sb 5p": {"electrons_per_atom": 3.1, "centre_eV": -5.03, "lower_mark_eV": -6.6, "upper_mark_eV": -1.3}}, "states_at_the_fermi_level_per_eV_per_atom": 0.94, "mean_states_per_eV_per_atom_in_ranges_from_the_fermi_level": {"−1.5 to 0 eV": 0.61, "−0.3 to 0 eV": 0.53, "0 to 0.3 eV": 0.86, "0 to 1.5 eV": 0.47}, "shares_at_the_fermi_level_percent": {"Pd 4d": 58, "Bi 6p": 21, "Sb 5p": 9, "Bi 6s": 1, "Sb 5s": 1, "the rest": 11}, "states_at_the_fermi_level_per_eV_per_atom_of_its_element": {"Pd 4d": 0.72, "Bi 6s": 0.066, "Bi 6p": 1.16, "Sb 5s": 0.057, "Sb 5p": 1.06}}, "ground_state": {"method": "r²SCAN", "program": "our DFT code", "energy_above_hull_meV_per_atom": 46, "magnetic_order": "none"}, "notes_on_the_results": {"notes": ["Within 1.5 eV of the Fermi level the density of states, per eV and atom and averaged over about 0.1 eV, is highest (1.39) at the lower end of that range. Within 1.5 eV of the Fermi level it is lowest (0.19) at −0.50 eV."]}, "run_times": {"this_property": ["Our DFT code, r²SCAN single point with density of states (12 atoms, 243 k-points, 1,536-point k-mesh for the density of states): 30 s on 16 vCPUs (AMD EPYC)."]}}